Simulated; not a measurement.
{"material": "monolayer SnSe₂ on NiSi₂(110)", "family": "contacts to monolayer semiconductors", "design": {"channel": "SnSe2", "contact": "NiSi2", "face": "(110)"}, "system": "monolayer SnSe₂ on NiSi₂(110)", "channel": "SnSe₂", "contact": "NiSi₂", "contact_structure": "fluorite", "contact_face": "(110)", "method": "One unstrained sheet on a slab of the contact, relaxed in r²SCAN+rVV10 by our DFT code, with 0.1 eV of Gaussian smearing, from a structure that the learned potential PET-MAD had chosen and relaxed. The free sheet's HSE06 band edges, with spin–orbit shifts from r²SCAN in VASP, are placed by the electrostatic potential at the sheet's innermost atoms. The values are the cells' weighted mean.", "check_against_measurements": {"summary": "Against published spectra of 18 monolayers on clean conductors (such as those of Bruix et al.), hole barriers were 0.20 eV off (root mean square, and 0.64 at worst), and the change from one channel to another 0.13 eV off, while three monolayer transistors' electron barriers (Xing et al. and Liu et al.) were 0.16 to 0.63 eV under the calculated ones. The change from one contact to another is much less sure: in those spectra it was 0.23 eV off, no better than predicting no change (0.20), and in devices, mostly of thicker flakes that were calculated as one sheet, it was 0.34 eV off against 0.42, a gain that rests on one laboratory's series, with only 5 of 14 large calculated changes measured at half their size or more. One more measured contact gave no result, as its relaxation didn't settle. A later comparison, with one spectrum each of MoSSe, WSSe, PtTe₂, phosphorene, arsenene and PbI₂ (such as that of Sakano et al.), was worse: their hole barriers were 0.38 eV off (0.73 for phosphorene), and a change of channel 0.41 eV, against 0.73 for predicting none. Beyond those, only the dichalcogenides of Mo and W, PtSe₂, InSe and GaSe were compared. The other properties, the metallic compounds and most of the other contacts weren't.", "properties": {"electron barrier": {"bar": "missed, with an error of 0.23 eV in a change of contact in spectra, against 0.20 for predicting no change, though it met the bar in devices and, over all the spectra, for a change of channel", "least_change_taken_as_resolved": "0.45 eV"}, "hole barrier": {"bar": "missed, with an error of 0.23 eV in a change of contact in spectra, against 0.20 for predicting no change, though it met the bar in devices and, over all the spectra, for a change of channel", "least_change_taken_as_resolved": "0.45 eV"}}, "failed": {"a barrier's change between two contacts, against spectra": "an error in a change of 0.23 eV, against a bar of 0.40 and 0.20 for predicting no change, though it beat that against devices"}}, "limits": "This is an ideal, clean and static contact to an undoped sheet, unlike a metal that is evaporated straight onto one. The free sheet's edges are moved rigidly, which leaves out the contact's screening of the gap and the mixing of their states. Barriers read from transistors can be far lower. Only pure Fe, Co and Ni have spin, and no charge density wave is looked for, though a contact's free top layer can relax into one. The sheet can shift one thin slab's work function by up to about 0.3 eV.", "definitions": "The electron barrier is the sheet's conduction edge less the Fermi level, and the hole barrier the Fermi level less its valence edge. The spacing is between the two facing planes of atoms. The work of separation parts the two without letting either relax.", "free_sheet": {"structure": "1T", "lattice_A": [3.816, 3.816], "ionisation_energy_eV": 6.482, "electron_affinity_eV": 5.047}, "values": {"electron_barrier_eV": 0.14, "hole_barrier_eV": 1.295, "work_function_of_slab_underside_eV": 4.836, "vacuum_level_change_on_adding_sheet_eV": 0.347, "rigid_work_of_separation_J_per_m2": 0.469, "spacing_between_outer_planes_A": 2.892}, "cells": [{"contact_thickness": "5 planes", "contact_strains": [0.004, -0.0163], "area_A2": 100.9, "weight": 0.5, "values": {"electron_barrier_eV": 0.155, "hole_barrier_eV": 1.28, "work_function_of_slab_underside_eV": 4.932, "vacuum_level_change_on_adding_sheet_eV": 0.268, "rigid_work_of_separation_J_per_m2": 0.449, "spacing_between_outer_planes_A": 2.901}, "largest_force_eV_per_A": 0.023, "structure_from_learned_potential": {"cell_A": [[3.816, 0.0, 0.0], [0.0, 26.439, 0.0], [0.0, 0.0, 28.265]], "symbols": ["Sn", "Se", "Se", "Sn", "Se", "Se", "Sn", "Se", "Se", "Sn", "Se", "Se", "Sn", "Se", "Se", "Sn", "Se", "Se", "Sn", "Se", "Se", "Sn", "Se", "Se", "Si", "Si", "Si", "Si", "Si", "Si", "Si", "Si", "Si", "Si", "Ni", "Ni", "Ni", "Ni", "Ni", "Si", "Si", "Si", "Si", "Si", "Si", "Si", "Si", "Si", "Si", "Ni", "Ni", "Ni", "Ni", "Ni", "Si", "Si", "Si", "Si", "Si", "Si", "Si", "Si", "Si", "Si", "Ni", "Ni", "Ni", "Ni", "Ni", "Si", "Si", "Si", "Si", "Si", "Si", "Si", "Si", "Si", "Si", "Ni", "Ni", "Ni", "Ni", "Ni", "Si", "Si", "Si", "Si", "Si", "Si", "Si", "Si", "Si", "Si", "Ni", "Ni", "Ni", "Ni", "Ni"], "positions_A": [[1.96, 17.381, 19.597], [1.956, 19.646, 21.074], [3.864, 18.459, 17.966], [3.863, 20.704, 19.48], [3.85, 22.882, 21.108], [5.761, 21.847, 17.868], [1.943, 24.014, 19.581], [1.945, 26.252, 21.082], [3.849, 25.074, 17.964], [3.855, 27.297, 19.47], [3.858, 29.516, 20.985], [5.758, 28.375, 17.802], [1.953, 30.623, 19.423], [1.957, 32.781, 21.054], [3.862, 31.768, 17.868], [3.867, 33.959, 19.543], [3.861, 36.082, 21.22], [5.772, 35.097, 17.986], [1.958, 37.241, 19.696], [1.964, 39.444, 21.265], [3.868, 38.332, 18.101], [3.875, 40.534, 19.681], [3.869, 42.776, 21.198], [5.781, 41.605, 18.049], [0.003, 21.055, 14.75], [0.006, 15.791, 14.783], [0.002, 10.497, 14.796], [0.0, 5.21, 14.851], [0.004, -0.082, 14.768], [3.821, 2.742, 14.739], [3.817, 23.876, 14.768], [3.82, 18.587, 14.824], [3.818, 13.301, 14.794], [3.82, 8.006, 14.774], [1.911, 17.19, 14.672], [1.908, 11.898, 14.673], [1.908, 6.6, 14.676], [1.912, 1.319, 14.733], [1.908, 22.474, 14.725], [1.908, 23.795, 12.861], [1.908, 18.508, 12.861], [1.908, 13.22, 12.861], [1.908, 7.932, 12.861], [1.908, 2.644, 12.861], [1.908, 5.288, 12.861], [1.908, 0.0, 12.861], [1.908, 21.151, 12.861], [1.908, 15.864, 12.861], [1.908, 10.576, 12.861], [0.0, 19.83, 12.717], [0.0, 14.542, 12.717], [0.0, 9.254, 12.717], [0.0, 3.966, 12.717], [0.0, 25.117, 12.717], [3.816, 0.0, 10.879], [3.816, 21.151, 10.879], [3.816, 15.864, 10.879], [3.816, 10.576, 10.879], [3.816, 5.288, 10.879], [0.0, 7.932, 10.879], [0.0, 2.644, 10.879], [0.0, 23.795, 10.879], [0.0, 18.508, 10.879], [0.0, 13.22, 10.879], [1.908, 22.473, 10.892], [1.908, 17.186, 10.892], [1.908, 11.898, 10.892], [1.908, 6.61, 10.892], [1.908, 1.322, 10.892], [1.908, 2.644, 8.935], [1.908, 23.795, 8.935], [1.908, 18.508, 8.935], [1.908, 13.22, 8.935], [1.908, 7.932, 8.935], [1.908, 10.576, 8.935], [1.908, 5.288, 8.935], [1.908, 0.0, 8.935], [1.908, 21.151, 8.935], [1.908, 15.864, 8.935], [3.816, 25.117, 9.026], [3.816, 19.83, 9.026], [3.816, 14.542, 9.026], [3.816, 9.254, 9.026], [3.816, 3.966, 9.026], [0.0, 5.288, 7.0], [0.0, 0.0, 7.0], [0.0, 21.151, 7.0], [0.0, 15.864, 7.0], [0.0, 10.576, 7.0], [0.0, 13.22, 7.0], [0.0, 7.932, 7.0], [0.0, 2.644, 7.0], [0.0, 23.795, 7.0], [0.0, 18.508, 7.0], [1.908, 1.322, 7.121], [1.908, 22.473, 7.121], [1.908, 17.186, 7.121], [1.908, 11.898, 7.121], [1.908, 6.61, 7.121]]}, "structure_after_dft": {"cell_A": [[3.816, 0.0, 0.0], [0.0, 26.439, 0.0], [0.0, 0.0, 28.265]], "symbols": ["Sn", "Se", "Se", "Sn", "Se", "Se", "Sn", "Se", "Se", "Sn", "Se", "Se", "Sn", "Se", "Se", "Sn", "Se", "Se", "Sn", "Se", "Se", "Sn", "Se", "Se", "Si", "Si", "Si", "Si", "Si", "Si", "Si", "Si", "Si", "Si", "Ni", "Ni", "Ni", "Ni", "Ni", "Si", "Si", "Si", "Si", "Si", "Si", "Si", "Si", "Si", "Si", "Ni", "Ni", "Ni", "Ni", "Ni", "Si", "Si", "Si", "Si", "Si", "Si", "Si", "Si", "Si", "Si", "Ni", "Ni", "Ni", "Ni", "Ni", "Si", "Si", "Si", "Si", "Si", "Si", "Si", "Si", "Si", "Si", "Ni", "Ni", "Ni", "Ni", "Ni", "Si", "Si", "Si", "Si", "Si", "Si", "Si", "Si", "Si", "Si", "Ni", "Ni", "Ni", "Ni", "Ni"], "positions_A": [[1.95, 17.391, 19.468], [1.947, 19.785, 20.743], [3.86, 18.375, 17.742], [3.854, 20.725, 19.08], [3.852, 22.881, 20.759], [5.756, 21.909, 17.453], [1.947, 24.055, 19.271], [1.948, 26.264, 20.82], [3.861, 25.135, 17.646], [3.854, 27.312, 19.198], [3.854, 29.534, 20.663], [5.756, 28.338, 17.455], [1.946, 30.666, 19.099], [1.946, 32.76, 20.852], [3.854, 31.9, 17.574], [3.853, 34.027, 19.412], [3.855, 36.093, 21.134], [5.76, 35.168, 17.868], [1.948, 37.276, 19.601], [1.948, 39.481, 21.204], [3.857, 38.39, 18.01], [3.856, 40.563, 19.619], [3.857, 42.836, 21.108], [5.763, 41.584, 17.977], [0.001, 21.039, 14.782], [0.001, 15.786, 14.825], [0.001, 10.498, 14.836], [-0.0, 5.215, 14.884], [-0.001, -0.086, 14.792], [3.818, 2.753, 14.795], [3.815, 23.869, 14.81], [3.814, 18.592, 14.857], [3.817, 13.301, 14.834], [3.818, 8.008, 14.815], [1.908, 17.192, 14.756], [1.909, 11.9, 14.763], [1.91, 6.604, 14.757], [1.909, 1.331, 14.86], [1.908, 22.455, 14.847], [1.908, 23.795, 12.928], [1.908, 18.508, 12.928], [1.908, 13.22, 12.928], [1.908, 7.932, 12.928], [1.908, 2.644, 12.928], [1.908, 5.288, 12.928], [1.908, 0.0, 12.928], [1.908, 21.151, 12.928], [1.908, 15.864, 12.928], [1.908, 10.576, 12.928], [0.0, 19.83, 12.791], [0.0, 14.542, 12.791], [0.0, 9.254, 12.791], [0.0, 3.966, 12.791], [0.0, 25.117, 12.791], [3.816, 0.0, 10.949], [3.816, 21.151, 10.949], [3.816, 15.864, 10.949], [3.816, 10.576, 10.949], [3.816, 5.288, 10.949], [0.0, 7.932, 10.949], [0.0, 2.644, 10.949], [0.0, 23.795, 10.949], [0.0, 18.508, 10.949], [0.0, 13.22, 10.949], [1.908, 22.473, 10.962], [1.908, 17.186, 10.962], [1.908, 11.898, 10.962], [1.908, 6.61, 10.962], [1.908, 1.322, 10.962], [1.908, 2.644, 9.014], [1.908, 23.795, 9.014], [1.908, 18.508, 9.014], [1.908, 13.22, 9.014], [1.908, 7.932, 9.014], [1.908, 10.576, 9.014], [1.908, 5.288, 9.014], [1.908, 0.0, 9.014], [1.908, 21.151, 9.014], [1.908, 15.864, 9.014], [3.816, 25.117, 9.086], [3.816, 19.83, 9.086], [3.816, 14.542, 9.086], [3.816, 9.254, 9.086], [3.816, 3.966, 9.086], [0.0, 5.288, 7.104], [0.0, 0.0, 7.104], [0.0, 21.151, 7.104], [0.0, 15.864, 7.104], [0.0, 10.576, 7.104], [0.0, 13.22, 7.104], [0.0, 7.932, 7.104], [0.0, 2.644, 7.104], [0.0, 23.795, 7.104], [0.0, 18.508, 7.104], [1.908, 1.322, 7.187], [1.908, 22.473, 7.187], [1.908, 17.186, 7.187], [1.908, 11.898, 7.187], [1.908, 6.61, 7.187]]}}, {"contact_thickness": "6 planes", "contact_strains": [0.004, -0.0163], "area_A2": 100.9, "weight": 0.5, "values": {"electron_barrier_eV": 0.125, "hole_barrier_eV": 1.31, "work_function_of_slab_underside_eV": 4.739, "vacuum_level_change_on_adding_sheet_eV": 0.427, "rigid_work_of_separation_J_per_m2": 0.489, "spacing_between_outer_planes_A": 2.883}, "largest_force_eV_per_A": 0.019, "structure_from_learned_potential": {"cell_A": [[3.816, 0.0, 0.0], [0.0, 26.439, 0.0], [0.0, 0.0, 30.122]], "symbols": ["Sn", "Se", "Se", "Sn", "Se", "Se", "Sn", "Se", "Se", "Sn", "Se", "Se", "Sn", "Se", "Se", "Sn", "Se", "Se", "Sn", "Se", "Se", "Sn", "Se", "Se", "Si", "Si", "Si", "Si", "Si", "Si", "Si", "Si", "Si", "Si", "Ni", "Ni", "Ni", "Ni", "Ni", "Si", "Si", "Si", "Si", "Si", "Si", "Si", "Si", "Si", "Si", "Ni", "Ni", "Ni", "Ni", "Ni", "Si", "Si", "Si", "Si", "Si", "Si", "Si", "Si", "Si", "Si", "Ni", "Ni", "Ni", "Ni", "Ni", "Si", "Si", "Si", "Si", "Si", "Si", "Si", "Si", "Si", "Si", "Ni", "Ni", "Ni", "Ni", "Ni", "Si", "Si", "Si", "Si", "Si", "Si", "Si", "Si", "Si", "Si", "Ni", "Ni", "Ni", "Ni", "Ni", "Si", "Si", "Si", "Si", "Si", "Si", "Si", "Si", "Si", "Si", "Ni", "Ni", "Ni", "Ni", "Ni"], "positions_A": [[0.025, 3.517, 21.534], [0.024, 5.752, 23.061], [1.93, 4.593, 19.906], [1.933, 6.804, 21.467], [1.929, 9.062, 22.953], [3.838, 7.887, 19.842], [0.021, 10.128, 21.364], [0.016, 12.297, 23.01], [1.923, 11.282, 19.76], [1.924, 13.44, 21.492], [1.922, 15.677, 22.991], [3.828, 14.495, 19.875], [0.015, 16.72, 21.375], [0.014, 18.936, 22.895], [1.919, 17.797, 19.709], [1.924, 20.047, 21.336], [1.925, 22.207, 22.97], [3.832, 21.188, 19.784], [0.02, 23.378, 21.454], [0.02, 25.521, 23.103], [1.926, 24.504, 19.884], [1.931, 26.663, 21.566], [1.931, 28.873, 23.122], [3.839, 27.748, 19.962], [0.002, 21.068, 16.721], [0.002, 15.776, 16.653], [0.002, 10.477, 16.631], [0.002, 5.21, 16.665], [0.001, -0.085, 16.679], [3.817, 2.731, 16.676], [3.819, 23.874, 16.659], [3.818, 18.61, 16.624], [3.818, 13.307, 16.651], [3.818, 8.018, 16.703], [1.909, 17.183, 16.638], [1.908, 11.898, 16.631], [1.907, 6.615, 16.577], [1.907, 1.323, 16.579], [1.908, 22.465, 16.581], [1.908, 23.795, 14.771], [1.908, 18.508, 14.771], [1.908, 13.22, 14.771], [1.908, 7.932, 14.771], [1.908, 2.644, 14.771], [1.908, 5.288, 14.771], [1.908, 0.0, 14.771], [1.908, 21.151, 14.771], [1.908, 15.864, 14.771], [1.908, 10.576, 14.771], [0.0, 19.83, 14.585], [0.0, 14.542, 14.585], [0.0, 9.254, 14.585], [0.0, 3.966, 14.585], [0.0, 25.117, 14.585], [3.816, 0.0, 12.756], [3.816, 21.151, 12.756], [3.816, 15.864, 12.756], [3.816, 10.576, 12.756], [3.816, 5.288, 12.756], [0.0, 7.932, 12.756], [0.0, 2.644, 12.756], [0.0, 23.795, 12.756], [0.0, 18.508, 12.756], [0.0, 13.22, 12.756], [1.908, 22.473, 12.816], [1.908, 17.186, 12.816], [1.908, 11.898, 12.816], [1.908, 6.61, 12.816], [1.908, 1.322, 12.816], [1.908, 2.644, 10.892], [1.908, 23.795, 10.892], [1.908, 18.508, 10.892], [1.908, 13.22, 10.892], [1.908, 7.932, 10.892], [1.908, 10.576, 10.892], [1.908, 5.288, 10.892], [1.908, 0.0, 10.892], [1.908, 21.151, 10.892], [1.908, 15.864, 10.892], [3.816, 25.117, 10.838], [3.816, 19.83, 10.838], [3.816, 14.542, 10.838], [3.816, 9.254, 10.838], [3.816, 3.966, 10.838], [0.0, 5.288, 8.903], [0.0, 0.0, 8.903], [0.0, 21.151, 8.903], [0.0, 15.864, 8.903], [0.0, 10.576, 8.903], [0.0, 13.22, 8.903], [0.0, 7.932, 8.903], [0.0, 2.644, 8.903], [0.0, 23.795, 8.903], [0.0, 18.508, 8.903], [1.908, 1.322, 9.05], [1.908, 22.473, 9.05], [1.908, 17.186, 9.05], [1.908, 11.898, 9.05], [1.908, 6.61, 9.05], [1.908, 7.932, 7.0], [1.908, 2.644, 7.0], [1.908, 23.795, 7.0], [1.908, 18.508, 7.0], [1.908, 13.22, 7.0], [1.908, 15.864, 7.0], [1.908, 10.576, 7.0], [1.908, 5.288, 7.0], [1.908, 26.439, 7.0], [1.908, 21.151, 7.0], [0.0, 3.966, 7.094], [0.0, 25.117, 7.094], [0.0, 19.83, 7.094], [0.0, 14.542, 7.094], [0.0, 9.254, 7.094]]}, "structure_after_dft": {"cell_A": [[3.816, 0.0, 0.0], [0.0, 26.439, 0.0], [0.0, 0.0, 30.122]], "symbols": ["Sn", "Se", "Se", "Sn", "Se", "Se", "Sn", "Se", "Se", "Sn", "Se", "Se", "Sn", "Se", "Se", "Sn", "Se", "Se", "Sn", "Se", "Se", "Sn", "Se", "Se", "Si", "Si", "Si", "Si", "Si", "Si", "Si", "Si", "Si", "Si", "Ni", "Ni", "Ni", "Ni", "Ni", "Si", "Si", "Si", "Si", "Si", "Si", "Si", "Si", "Si", "Si", "Ni", "Ni", "Ni", "Ni", "Ni", "Si", "Si", "Si", "Si", "Si", "Si", "Si", "Si", "Si", "Si", "Ni", "Ni", "Ni", "Ni", "Ni", "Si", "Si", "Si", "Si", "Si", "Si", "Si", "Si", "Si", "Si", "Ni", "Ni", "Ni", "Ni", "Ni", "Si", "Si", "Si", "Si", "Si", "Si", "Si", "Si", "Si", "Si", "Ni", "Ni", "Ni", "Ni", "Ni", "Si", "Si", "Si", "Si", "Si", "Si", "Si", "Si", "Si", "Si", "Ni", "Ni", "Ni", "Ni", "Ni"], "positions_A": [[0.024, 3.551, 21.415], [0.024, 5.789, 22.952], [1.932, 4.614, 19.786], [1.932, 6.824, 21.341], [1.93, 9.178, 22.664], [3.842, 7.834, 19.635], [0.021, 10.155, 21.014], [0.02, 12.302, 22.694], [1.925, 11.324, 19.38], [1.929, 13.468, 21.192], [1.929, 15.693, 22.716], [3.838, 14.533, 19.566], [0.02, 16.724, 21.089], [0.021, 18.941, 22.566], [1.924, 17.739, 19.357], [1.93, 20.077, 21.003], [1.93, 22.212, 22.705], [3.838, 21.294, 19.447], [0.022, 23.442, 21.236], [0.023, 25.518, 22.947], [1.929, 24.578, 19.681], [1.932, 26.697, 21.415], [1.932, 28.911, 22.999], [3.842, 27.819, 19.808], [-0.0, 21.073, 16.757], [-0.0, 15.772, 16.678], [0.0, 10.47, 16.657], [0.0, 5.208, 16.688], [-0.0, -0.082, 16.7], [3.816, 2.727, 16.7], [3.817, 23.867, 16.685], [3.817, 18.616, 16.664], [3.816, 13.296, 16.688], [3.815, 8.022, 16.728], [1.908, 17.198, 16.771], [1.908, 11.876, 16.76], [1.908, 6.614, 16.67], [1.908, 1.326, 16.673], [1.908, 22.467, 16.67], [1.908, 23.795, 14.844], [1.908, 18.508, 14.844], [1.908, 13.22, 14.844], [1.908, 7.932, 14.844], [1.908, 2.644, 14.844], [1.908, 5.288, 14.844], [1.908, 0.0, 14.844], [1.908, 21.151, 14.844], [1.908, 15.864, 14.844], [1.908, 10.576, 14.844], [0.0, 19.83, 14.636], [0.0, 14.542, 14.636], [0.0, 9.254, 14.636], [0.0, 3.966, 14.636], [0.0, 25.117, 14.636], [3.816, 0.0, 12.809], [3.816, 21.151, 12.809], [3.816, 15.864, 12.809], [3.816, 10.576, 12.809], [3.816, 5.288, 12.809], [0.0, 7.932, 12.809], [0.0, 2.644, 12.809], [0.0, 23.795, 12.809], [0.0, 18.508, 12.809], [0.0, 13.22, 12.809], [1.908, 22.473, 12.898], [1.908, 17.186, 12.898], [1.908, 11.898, 12.898], [1.908, 6.61, 12.898], [1.908, 1.322, 12.898], [1.908, 2.644, 10.968], [1.908, 23.795, 10.968], [1.908, 18.508, 10.968], [1.908, 13.22, 10.968], [1.908, 7.932, 10.968], [1.908, 10.576, 10.968], [1.908, 5.288, 10.968], [1.908, 0.0, 10.968], [1.908, 21.151, 10.968], [1.908, 15.864, 10.968], [3.816, 25.117, 10.877], [3.816, 19.83, 10.877], [3.816, 14.542, 10.877], [3.816, 9.254, 10.877], [3.816, 3.966, 10.877], [0.0, 5.288, 8.963], [0.0, 0.0, 8.963], [0.0, 21.151, 8.963], [0.0, 15.864, 8.963], [0.0, 10.576, 8.963], [0.0, 13.22, 8.963], [0.0, 7.932, 8.963], [0.0, 2.644, 8.963], [0.0, 23.795, 8.963], [0.0, 18.508, 8.963], [1.908, 1.322, 9.119], [1.908, 22.473, 9.119], [1.908, 17.186, 9.119], [1.908, 11.898, 9.119], [1.908, 6.61, 9.119], [1.908, 7.932, 7.101], [1.908, 2.644, 7.101], [1.908, 23.795, 7.101], [1.908, 18.508, 7.101], [1.908, 13.22, 7.101], [1.908, 15.864, 7.101], [1.908, 10.576, 7.101], [1.908, 5.288, 7.101], [1.908, 26.439, 7.101], [1.908, 21.151, 7.101], [0.0, 3.966, 7.141], [0.0, 25.117, 7.141], [0.0, 19.83, 7.141], [0.0, 14.542, 7.141], [0.0, 9.254, 7.141]]}}], "notes_on_the_results": {"notes": ["in the first cell, the atoms of the sheet's lowest plane lie from 2.64 to 3.20 Å over the contact's top plane, and the barriers are means over places that differ by up to 0.25 eV", "in the slab's own method the sheet's conduction edge lies at −0.05 eV from the Fermi level, so with 0.1 eV of smearing electrons enter that band and hold the Fermi level there; the electron barrier uses HSE06's edge with its spin–orbit shift, which lies at +0.19 eV from that one"]}, "run_times": ["starting structure from the learned potential PET-MAD, 2 runs (99 to 114 atoms): 104 to 106 s each on 16 vCPUs (AMD EPYC).", "r²SCAN+rVV10 relaxation in our DFT code, 2 runs (99 to 114 atoms): 1,071 to 1,397 s each on 60 vCPUs (Intel Xeon).", "r²SCAN+rVV10 single point in our DFT code, 2 runs (99 to 114 atoms): 156 to 224 s each on 60 vCPUs (AMD EPYC, Intel Xeon).", "r²SCAN+rVV10 single points on the whole and its two parts in our DFT code, 2 runs (99 to 114 atoms): 229 to 318 s each on 60 vCPUs (AMD EPYC)."]}